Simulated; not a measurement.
{"formula": "Hf4Ir3Pd", "space_group": "Pm", "property": "optical response and colour of a metal", "method": {"name": "r²SCAN", "program": "dft", "known_error": "In our tests on 21 metals, its reflectance near 633 nm missed the measured one by 4 percentage points in the median, but by 19 to 28 in copper, TiN and AuAl₂, and in an earlier test by 38 in VN."}, "notes": ["The spectrum is that of independent particles, without local fields or spin–orbit coupling. The free electrons' damping isn't calculated, but taken as 0.1 eV. The transitions between bands are smeared by 0.1 eV, and their lifetimes, which would smooth peaks and dips, are left out.", "A reflectance is a flat surface's at normal incidence, and the colour is that of its mirror reflection in daylight. They and ε are means over polarisations. The film is free-standing and has that mean ε, and the sunlight is AM1.5G. The sphere is far smaller than the wavelength, and a value for a range is a mean over photon energy.", "The lowest plasmon is taken as the first energy at which ε₁ rises through zero with an ε₂ under 2, or under 5 if that zero is sharp. The strongest peak of energy loss can lie far higher. Over 8 eV ε₁ often grazes zero, so the plasmon can be many eV wide, and another zero could have counted. Its energy hasn't been tested against measurement."], "structure": {"cell": {"a": 5.377, "b": 4.418, "c": 6.087, "beta": 90.13}, "sites": [["Hf", "1a", 0, 0, 0], ["Hf", "1a", 0.2214, 0, 0.4829], ["Hf", "1b", 0.5043, 0.5, 0.8409], ["Hf", "1b", 0.7165, 0.5, 0.3371], ["Ir", "1a", 0.5319, 0, 0.1133], ["Ir", "1a", 0.6933, 0, 0.6225], ["Ir", "1b", 0.1924, 0.5, 0.211], ["Pd", "1b", 0.0241, 0.5, 0.7105]], "relaxed_in": "r²SCAN", "starting_structure": "a guess, made by putting other elements into another crystal's structure, and relaxing or resizing it with learned potentials"}, "values": {"unscreened_plasma_energy_of_free_electrons_eV": 3.33, "least_unscreened_plasma_energy_over_polarisations_eV": 3.14, "polarisation_of_plasmon_and_onset": "in the direction in which the crystal conducts best", "lowest_plasmon_eV": 13.7, "interband_onset_eV": null, "reflectance_percent": {"450 nm": 48, "550 nm": 46, "633 nm": 46, "650 nm": 46}, "permittivity_at_633_nm": {"ε1": 7.0, "ε2": 15}, "interband_ε2": {"0.5 eV": 71, "0.75 eV": 43, "1 eV": 30, "1.25 eV": 23, "1.5 eV": 20, "2 eV": 16, "3 eV": 18, "5 eV": 14}, "colour_CIELAB": {"L*": 74, "a*": 1, "b*": -2, "C*": 2}, "sunlight_absorbed_by_an_opaque_piece_percent": 47, "daylight_through_a_10_nm_film_percent": 27, "width_of_hyperbolic_range_eV": 0.0, "absorption_of_a_small_sphere_in_water_um2_per_um3": {"400 to 700 nm": 11, "700 to 1350 nm": 6.0}, "mean_interband_ε2_from_800_to_2500_nm": 34}, "ground_state": {"method": "r²SCAN", "program": "dft", "energy_above_hull_meV_per_atom": 21, "magnetic_order": "none"}, "notes_on_the_results": {"notes": ["The free electrons' plasma energy is 3.33 eV (3.6 at 3° from c, 3.2 along b and 3.1 nearly perpendicular to the bc plane). The plasmon is given for light polarised in the direction in which the crystal conducts best. That polarisation's ε₁ first rises through zero at 1.94 eV, but with an ε₂ of 15 that is too damped to count as a plasmon. The lowest zero that is sharp, or has little loss, is the plasmon at 13.70 eV.", "Up to 8 eV, the mean ε₂ of the transitions between bands has a local peak of 19 at 2.8 eV. For light polarised in the direction in which the crystal conducts best, the ε₂ of the transitions between bands is already over 1 at 0.3 eV, the lowest energy that is looked at, so no onset is given. A clear window, in which it stays under 1 just above the plasmon, is looked for only where the plasmon lies under 5 eV.", "At 633 nm, depending on the polarisation, the reflectance runs from 43 to 48%, a contrast of 5 points.", "The absorption of a small sphere of it in water has no strong, clear peak between 0.5 and 5 eV, but rises to 36 μm² per μm³ by 5 eV. The sphere's plasmon needs ε₁ near −3.5 and a small ε₂.", "From 1.06 eV to 1.95 eV, ε₁ is negative for one polarisation and positive for another, and that is the widest of several such stretches. But to count as hyperbolic it has to be larger in size than ε₂ in both, and no such range is 0.05 eV wide. Within that stretch it comes nearest at 1.64 eV, where ε is −7.5 + 20i nearly perpendicular to the ab plane and 7.1 + 13i along b."]}, "run_times": {"this_property": ["r²SCAN single point with independent-particle optics (8 atoms, 420 k-points, 210-point k-mesh for the optics, 171 bands, k·p interpolation between the k-points): 3.8 min on 4 vCPUs (AMD EPYC)."]}}